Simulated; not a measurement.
{"formula": "KPd2F5", "space_group": "Pnma", "property": "lattice thermal conductivity", "of": {"temperature_K": 300}, "method": {"name": "the phonons' Boltzmann equation with three-phonon, four-phonon and isotope scattering but none by spins, and wave-like tunnelling between branches, on forces from r²SCAN", "program": "The DFT code, phono3py 4.13 and FourPhonon 1.3, with our own scripts for the force constants", "known_error": "In our test of r²SCAN near 300 K on 7 crystals with such strongly damped phonons, it was typically a factor of 1.4 from the measured value, and mostly too low. None of those was a metal or a magnet, or held hydrogen."}, "notes": ["The crystal is taken as perfectly ordered, and any mixing of its elements on one kind of site, as in a solid solution, would usually lower the conductivity, and greatly if their masses differ widely.", "The conductivity is a mean over directions, for the perfect lattice as it is at 0 K, whether or not that survives to this temperature.", "The force constants were fitted to the forces in 46 randomly displaced supercells, with Born charges found by perturbation theory with PBEsol+U, on the crystal as relaxed in that, with a U of 3.5 eV on Pd.", "The forces are those of the antiferromagnetic state that was calculated, at 0 K. Heat that the spins carry is left out, and so is their scattering of phonons. That scattering would lower the lattice's part, above all where the spins are disordered. In our test at 300 K, MnF₂, MnO and MnTe, and NiO and Fe₂O₃ with a U, came out at 0.7 to 1.4 times their measured conductivities, but Cr₂O₃ at 3.4 times.", "The strongest bonds set the cubic forces' share, which says little of a loosely held atom.", "The carriers' medians are weighted by the heat that each mode carries, and that of the free path needn't be the product of the other two. These medians follow whichever modes still carry the heat, so more scattering can raise them.", "Branches are counted from the lowest at each wavevector.", "The phonons' mesh has 175 wavevectors, and a listed mode's share of the heat is that of all its equivalent wavevectors together. The modes nearest Γ also stand for the longer waves that the mesh misses, so their shares, and those of the lowest frequencies, depend on the mesh. The four-phonon rates are sampled at random, so the lifetime and share of a mode that is scattered mostly that way can be far off.", "Tunnelling between branches is in the conductivity, and is left out of the shares of the heat and of the medians.", "An element's sites are numbered in the order in which the structure lists them.", "The heat capacity and the diffusivity too are the vibrations' alone.", "Wavevectors q are in the reciprocal axes of the conventional cell.", "The remaining notes are on the crystal's structure and ground state.", "r²SCAN can choose the wrong magnetic order, or give one to a crystal that really has none."], "caution": "Some of these results are doubtful; see the notes after them.", "structure": {"cell": {"a": 6.122, "b": 7.465, "c": 10.635}, "sites": [["K", "4c", 0.0146, 0.25, 0.3684], ["Pd", "4a", 0, 0, 0], ["Pd", "4c", 0.194, 0.25, 0.7145], ["F", "4c", 0.0464, 0.25, 0.099], ["F", "8d", 0.1838, 0.0674, 0.5808], ["F", "8d", 0.2101, 0.0562, 0.8405]], "relaxed_in": "r²SCAN", "starting_structure": "a calculated one from the Materials Project"}, "values": {"conductivity_W_per_m_K": 1.0, "conductivity_by_axis_W_per_m_K": {"a": 0.63, "b": 1.2, "c": 1.2}, "isotopically_pure_conductivity_W_per_m_K": 1.0, "conductivity_in_100_nm_grains_W_per_m_K": 0.94, "conductivity_by_axis_within_one_100_nm_grain_W_per_m_K": {"a": 0.58, "b": 1.2, "c": 1.1}, "frequency_below_which_heat_is_carried_in_100_nm_grains_cm-1": {"50%": 43, "90%": 308}, "percent_of_heat_by_the_lowest_three_branches_in_100_nm_grains": 43, "lattice_thermal_diffusivity_mm2_per_s": 0.42, "isochoric_heat_capacity_MJ_per_m3_K": 2.39, "heat_carriers": {"median_free_path_nm": 4.2, "median_speed_km_per_s": 1.6, "median_lifetime_ps": 2.3, "percent_of_heat_capacity_that_carries_half_the_heat": 1.3}, "frequency_below_which_heat_is_carried_cm-1": {"50%": 37, "90%": 293}, "percent_of_heat_by_frequency_cm-1": {"0 to 50": 61, "50 to 100": 16, "100 to 150": 5, "150 to 200": 3, "200 to 250": 1, "250 to 300": 3, "300 to 350": 3, "350 to 400": 2, "400 to 450": 0, "over 450": 5}, "percent_of_heat_by_branch": {"1": 21, "2": 22, "3": 6, "4": 9, "5": 4, "6": 3, "7 to 96": 36}, "modes_that_carry_the_most_heat": [{"branch": 2, "at": "q = (0, 0, 1/5)", "equivalent_wavevectors": 2, "frequency_cm-1": 14, "speed_km_per_s": 2.2, "lifetime_ps": 44, "percent_of_heat": 4.6}, {"branch": 2, "at": "q = (0, 1/5, 0)", "equivalent_wavevectors": 2, "frequency_cm-1": 21, "speed_km_per_s": 2.2, "lifetime_ps": 21, "percent_of_heat": 3.5}, {"branch": 2, "at": "q = (1/7, 1/5, 0)", "equivalent_wavevectors": 4, "frequency_cm-1": 23, "speed_km_per_s": 2.1, "lifetime_ps": 15, "percent_of_heat": 3.3}, {"branch": 2, "at": "q = (1/7, 1/5, 1/5)", "equivalent_wavevectors": 8, "frequency_cm-1": 26, "speed_km_per_s": 1.9, "lifetime_ps": 7.9, "percent_of_heat": 2.6}, {"branch": 1, "at": "q = (1/7, 0, 1/5)", "equivalent_wavevectors": 4, "frequency_cm-1": 17, "speed_km_per_s": 1.8, "lifetime_ps": 17, "percent_of_heat": 2.5}, {"branch": 1, "at": "q = (1/7, 0, 0)", "equivalent_wavevectors": 2, "frequency_cm-1": 9, "speed_km_per_s": 1.2, "lifetime_ps": 43, "percent_of_heat": 1.9}, {"branch": 1, "at": "q = (0, 0, 1/5)", "equivalent_wavevectors": 2, "frequency_cm-1": 8, "speed_km_per_s": 1.3, "lifetime_ps": 54, "percent_of_heat": 1.9}, {"branch": 4, "at": "q = (0, 0, 1/5)", "equivalent_wavevectors": 2, "frequency_cm-1": 24, "speed_km_per_s": 3.8, "lifetime_ps": 5.8, "percent_of_heat": 1.8}], "heat_capacity_weighted_anharmonic_linewidth_percent_of_frequency": 7.2, "cubic_forces_at_classical_thermal_displacements_percent_of_harmonic": 24, "four_phonon_percent_of_heat_carrying_phonons_scattering": 23, "tunnelling_percent_of_conductivity": 38}, "ground_state": {"method": "r²SCAN", "program": "dft", "energy_above_hull_meV_per_atom": 8, "magnetic_order": "antiferromagnetic"}, "notes_on_the_results": {"notes": ["The conductivity would be 22% higher without four-phonon scattering, and 1% lower in the relaxation-time approximation.", "Our own correction for the longest sound waves, which phono3py's mesh samples poorly, gives 8% of the conductivity.", "The grains' walls are taken to scatter every phonon. The conductivity in grains includes 0.38 W/(m K) of tunnelling, which was calculated again with the walls' scattering added to the modes' widths. The values by axis within one grain include tunnelling.", "Tunnelling isn't calculated again for the mean values without four-phonon scattering and with one isotope of each element, but is held at 0.38 W/(m K).", "By the fitted force constants, the lowest optical mode at Γ is 7 cm⁻¹, with 55% of its kinetic energy on F (30% on F3 and 19% on F2), 30% on Pd (29% on Pd1) and 15% on K; and the lowest mode of the waves that double the cell, at q = (0, 0, 1/2), is 20 cm⁻¹, moving the atoms mostly along a, with 57% of its kinetic energy on Pd (35% on Pd1 and 22% on Pd2), 32% on F (13% on F2 and 13% on F3) and 11% on K. Under 40 cm⁻¹ the fit can be off by tens of cm⁻¹, and can hide a weak instability. A mode can be low because its atoms are heavy, so these shares needn't show which atom is held most loosely.", "At 300 K its phonons are strongly damped. Heat then also shifts their frequencies, which is left out, and can change the value by a third or more.", "In its harmonic spectrum, by frozen waves, a mode at Γ or on the zone's boundary is too soft, beside the calculation's noise, to be sure of its frequency or that it's real.", "The remaining notes are on the crystal's structure and ground state.", "Without a U, the gap in r²SCAN of a compound with moments on an open d shell can be several times too narrow."]}, "run_times": {"this_property": ["Drawing of randomly displaced supercells: 5 s on 4 vCPUs (Intel Xeon).", "r²SCAN single point, 50 runs (spin-polarised): from 33 s (96 atoms, 2×2×2 k-mesh) to 4.5 min (160 atoms, 9 k-points) on 16 vCPUs, summing to 99 min.", "PBEsol+U single point, 2 runs (32 atoms, 24 k-points, spin-polarised): 19 to 26 s each on 4 vCPUs (AMD EPYC).", "PBEsol+U single point (32 atoms, 90 k-points, spin-polarised): 40 s on 16 vCPUs (Intel Xeon).", "PBEsol+U search for the lowest filling of the orbitals (32 atoms, 8 k-points, spin-polarised, light settings): 19 s on 4 vCPUs (AMD EPYC).", "PBEsol+U relaxation (32 atoms, 24 k-points, spin-polarised, 7 steps): 38 s on 16 vCPUs (AMD EPYC).", "PBEsol+U single point with band energies, 2 runs (32 atoms, 90 k-points, spin-polarised): 53 s (bands at 74 k-points) and 57 s (bands at 50 k-points) on 16 vCPUs.", "PBEsol+U DFPT permittivity and Born charges with their ground state (32 atoms, 36 k-points, further k-points of its own for the field's response, spin-polarised): 3.1 min on 16 vCPUs (Intel Xeon).", "phono3py and FourPhonon, phonon Boltzmann transport with three-phonon scattering and randomly sampled four-phonon processes, after a fit of force constants to given forces (32 atoms, 175 three-phonon q-points): 12 min on 16 vCPUs (AMD EPYC).", "Together these used 31 vCPU-hours."]}}